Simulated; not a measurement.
{"series": "The hops that limit the travel of guests with a vacancy of Al in wurtzite AlN, at the charge -3", "what_changes": "the guest", "about": "These values are gathered from the members' own records, and the series may have further members that aren't given here. A pair of members is compared in the methods that have both. The methods disagree on it if two put it in opposite orders, each by more than any stated margin, and it's otherwise too close to tell if one is within that margin. Signs are counted likewise. A percentage is null where the mean size is within the margin. Agreement between methods doesn't show that they're right.", "quantities": [{"quantity": "the migration volume, in Å³", "methods_and_checks": ["Plane-wave PAW DFT, from supercells' stresses, with each method on its own lattice. This kind missed its check against measurements. The main methods missed five measured migration volumes, all small, by 93% of their mean size on average. Only one was in a host with a gap, germanium, where r²SCAN has the right sign but over twice the size. No saddle's anisotropy was checked. A migration volume can depend on the supercell's size, mostly in oxides and Ge. In r²SCAN a larger supercell changed 13 of 77 migration volumes by over 10% and 0.5 Å³, with a median of 19% among those. Ten of them were among the 32 in oxides, and two among the five in Ge."], "members": [{"member": "B on a site of Al paired with a vacancy of Al", "note": "The atom that moves most is Al.", "r²SCAN": 0.8, "HSE06": 0.6, "PBEsol": 0.3}, {"member": "Fe on a site of Al paired with a vacancy of Al", "note": "The atom that moves most is Al.", "r²SCAN": -3.0, "HSE06": -3.1, "PBEsol": -3.2}, {"member": "Ga on a site of Al paired with a vacancy of Al", "note": "The atom that moves most is Al.", "r²SCAN": -2.7, "HSE06": -2.8, "PBEsol": -2.9}, {"member": "In on a site of Al paired with a vacancy of Al", "note": "The atom that moves most is Al.", "r²SCAN": -1.5, "HSE06": -1.7, "PBEsol": -1.6}, {"member": "La on a site of Al paired with a vacancy of Al", "note": "The atom that moves most is Al.", "r²SCAN": 1.7, "HSE06": 1.5, "PBEsol": 1.1}, {"member": "Sc on a site of Al paired with a vacancy of Al", "note": "The atom that moves most is Al.", "r²SCAN": -0.8, "HSE06": -0.8, "PBEsol": -0.7}, {"member": "Y on a site of Al paired with a vacancy of Al", "note": "The atom that moves most is Al.", "r²SCAN": -0.2, "HSE06": -0.2, "PBEsol": 0.0}], "agreement": {"margin": 0.7, "all methods": {"on_each_member's_sign": {"agree": 4, "disagree": 0, "too_close_to_tell": 3}, "on_each_pair's_order": {"agree": 17, "disagree": 0, "too_close_to_tell": 4}}, "HSE06 against r²SCAN": {"on_each_member's_sign": {"agree": 5, "disagree": 0, "too_close_to_tell": 2}, "on_each_pair's_order": {"agree": 18, "disagree": 0, "too_close_to_tell": 3}, "mean_difference": -0.114, "mean_absolute_difference_as_percent_of_the_mean_size": 7.5, "mean_absolute_difference_in_changes_between_members_as_percent_of_their_mean_size": 4.9}, "PBEsol against r²SCAN": {"on_each_member's_sign": {"agree": 4, "disagree": 0, "too_close_to_tell": 3}, "on_each_pair's_order": {"agree": 17, "disagree": 0, "too_close_to_tell": 4}, "mean_difference": -0.186, "mean_absolute_difference_as_percent_of_the_mean_size": 17.8, "mean_absolute_difference_in_changes_between_members_as_percent_of_their_mean_size": 16.5}}}]}